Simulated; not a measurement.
{"formula": "ScInS2", "space_group": "R-3m", "property": "point defect", "of": {"defect": "interstitial In"}, "method": {"name": "HSE06 supercell at one k-point, with the atoms held where r²SCAN left them after a search in PBEsol, and corrected for its size", "program": "VASP 6.6.1, with our DFT code for the band gap and the permittivities, and pydefect 0.10.1 for the correction"}, "notes": ["Charges from +1 to −3 were calculated, in a supercell of 48 atoms whose images lie 10.8 Å apart. There, at one mean-value k-point, away from Γ, VASP relaxed 13 defect structures with PBEsol, and then, with r²SCAN, the best at each charge that the defect held. A relaxation stops, often at its first step in the second functional, once it is predicted to gain under 4 meV more in the first or 8 meV in the second, and that gain is counted. One that runs out of steps may have up to 50 meV left. The size correction (after Kumagai and Oba) uses a static permittivity of 44 to 119 by axis.", "Only its likeliest places were calculated, so a lower one may have been missed. Only the nearest neighbours are listed, so longer bonds may be left out."], "caution": "The crystal's structure or ground state is in some doubt; see the notes after the results.", "structure": {"cell": {"a": 3.753, "c": 22.289}, "sites": [["Sc", "3a", 0, 0, 0], ["In", "3b", 0, 0, 0.5], ["S", "6c", 0, 0, 0.2691]], "relaxed_in": "r²SCAN", "starting_structure": "a calculated one from the Alexandria database"}, "values": {"host_band_gap_eV": 0.83, "stable_charges": [1, -1], "transition_levels": [{"charges": "+1/-1", "above_valence_band_eV": 0.65, "below_conduction_band_eV": 0.19}]}, "ground_state": {"method": "r²SCAN", "program": "our DFT code", "energy_above_hull_meV_per_atom": 49, "magnetic_order": "none"}, "notes_on_the_results": {"notes": ["VASP then ran HSE06 on three of the defect's structures and on the perfect cell, with the atoms held. Those are the states that were stable in r²SCAN or might become so, and the hybrid hasn't tested any other charge. The valence-band top is the perfect cell's highest level, moved by r²SCAN's step from its k-point to the true top, and the gap of 0.8 eV is HSE06's by our DFT code.", "As the Fermi level rises through the gap, the defect's charge goes from +1 to −1. (+1/−1) lies 0.65 eV above the valence-band top and 0.19 eV below the conduction-band bottom. It takes more than one electron at once (negative U), and there the charge 0 lies 0.11 eV higher.", "Counting from the valence-band top, the study from r²SCAN's energies, in the same gap, has (+1/−1) at 0.61 eV.", "At a charge of +1, it has 4 S at 2.62 to 3.14 Å and 3 In at 2.94 to 2.98 Å, and 2 In atoms have moved 0.9 Å away from it. At a charge of −1, it has 4 S at 2.77 to 3.21 Å and 3 In at 2.92 to 2.99 Å, and 3 In atoms have moved 0.7 to 1.0 Å away from it.", "The remaining notes are on the crystal's structure and ground state.", "Another structure of this formula, one built by analogy with a form of TlScS₂, in space group P6_3/mmc, lies 7 meV per atom below the crystal.", "At its size, the gap in r²SCAN is typically 20 to 40% too narrow, by our tests, and can be under half the real one."], "on_the_method": {"known_error": "This sort of defect wasn't checked systematically, but donors' levels deeper than 0.1 eV were 0.3 eV from measured ones on average, and anion vacancies' 0.5 eV."}}, "run_times": {"this_property": ["Our DFT code, r²SCAN single point, 2 runs (4 atoms): 4 s (100 k-points) and 4 s (400 k-points) on 4 vCPUs (Intel Xeon).", "Our DFT code, HSE06 single point with band energies (4 atoms, 196 k-points, bands at 2 k-points): 23 s on 16 vCPUs (Intel Xeon).", "Our DFT code, r²SCAN single point with band energies (4 atoms, 256 k-points, bands at 4 k-points): 4 s on 4 vCPUs (Intel Xeon).", "Our DFT code, r²SCAN DFPT Γ-point phonons, permittivity and Born charges with their ground state (4 atoms, 196 k-points, further k-points of its own for the field's response): 45 s on 4 vCPUs (Intel Xeon).", "Our DFT code, r²SCAN DFPT Γ-point phonons with their ground state (4 atoms, 722 k-points): 26 s on 16 vCPUs (Intel Xeon).", "pydefect, finite-size charge corrections, 16 runs: 1 to 4 s each on 4 vCPUs, summing to 36 s.", "Its runs, timed or not, include those on the perfect crystal, and the semilocal search for the defect's structures."]}}